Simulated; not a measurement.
{"formula": "NiCu2Zn6", "space_group": "P-3m1", "property": "relaxed structure and formation energy", "method": {"name": "r²SCAN", "program": "dft", "known_error": "On alloys and other crystals with few anions or none in our tests, it missed measured formation enthalpies by 0.05 eV per atom and volumes by 1.5% on average. Its competing phases and elements may have used any of our builds. Put on one zero, their energies agreed within 0.13 meV per atom in nine of ten, but about one magnetic run in fifty ended in another state."}, "notes": ["A learned potential took the relaxation's first steps, and DFT finished it. No distortion of lower symmetry was looked for, except any that an order of spins or orbitals brings, so the crystal may be unstable against one.", "The hull is built from a list of measured and predicted phases of these elements, in the same method. Most of those were relaxed by a learned potential and then loosely by DFT, which in a few left the potential's cell as it was.", "In our tests the cohesive energies of 22 transition metals missed by 0.4 eV per atom on average, and a compound carries its elements' errors in proportion.", "The states at the Fermi level are averaged over about 0.1 eV.", "A label such as Zn1 counts that element's sites, in the structure's order.", "The formation energy is relative to ferromagnetic fcc Ni, fcc Cu and hcp Zn.", "Our list of phases has no other structure of this formula, so none was compared."], "structure": {"cell": {"a": 4.144, "c": 7.709}, "sites": [["Ni", "1a", 0, 0, 0], ["Cu", "2d", "1/3", "2/3", 0.2178], ["Zn", "2c", 0, 0, 0.3185], ["Zn", "2d", "1/3", "2/3", 0.5526], ["Zn", "2d", "1/3", "2/3", 0.8964]], "relaxed_in": "r²SCAN", "before_relaxation": {"source": "a calculated one from the Alexandria database", "space_group": "P-3m1", "cell": {"a": 4.203, "c": 7.887}, "sites": [["Ni", "1a", 0, 0, 0], ["Cu", "2d", "1/3", "2/3", 0.2162], ["Zn", "2c", 0, 0, 0.3168], ["Zn", "2d", "1/3", "2/3", 0.5518], ["Zn", "2d", "1/3", "2/3", 0.8976]]}}, "values": {"formation_energy_eV_per_atom": -0.098, "energy_above_hull_meV_per_atom": 62, "cohesive_energy_eV_per_atom": 2.46, "band_gap_eV": 0.0, "states_at_fermi_level_per_eV_per_atom": 0.22, "unenhanced_sommerfeld_coefficient_mJ_per_K2_per_mol_of_atoms": 0.53, "density_g_per_cm3": 8.37, "volume_Å3_per_atom": 12.74, "magnetic_order": "none", "dimensions_of_bonding": 3, "is_polar": false, "nearest_neighbours_Å": {"Ni–Zn": 2.46, "Cu–Zn": 2.48, "Zn–Zn": 2.53}, "neighbours": {"Ni": "8 Zn (2 at 2.46 and 6 at 2.52 Å) and 6 Cu at 2.92 Å", "Cu": "11 Zn (8 at 2.48 to 2.58 and 3 at 2.98 Å) and 3 Ni at 2.92 Å", "Zn1": "1 Ni at 2.46 Å, 3 Cu at 2.52 Å and 10 Zn at 2.59 to 3.00 Å", "Zn2": "10 Zn (7 at 2.53 to 2.65 and 3 at 3.00 Å) and 4 Cu (1 at 2.58 and 3 at 2.98 Å)", "Zn3": "4 Cu (1 at 2.48 and 3 at 2.55 Å), 3 Ni at 2.52 Å and 7 Zn (1 at 2.65, 3 at 2.88 and 3 at 2.91 Å)"}, "lowest_mixture_of_other_formulas": [{"formula": "Cu5Zn8", "space_group": "I-43m", "share_of_atoms": 0.578, "formation_energy_eV_per_atom": -0.126, "structure_is_from": "the Materials Project"}, {"formula": "Ni16Zn53", "space_group": "Cmce", "share_of_atoms": 0.373, "formation_energy_eV_per_atom": -0.201, "structure_is_from": "the Materials Project"}, {"formula": "NiZn", "space_group": "P4/mmm", "share_of_atoms": 0.049, "formation_energy_eV_per_atom": -0.254, "structure_is_from": "the Materials Project"}], "energy_above_that_mixture_meV_per_atom": 62}, "notes_on_the_results": {"notes": ["No lower state came from starting with parallel or opposed spins."]}, "run_times": {"relaxation_and_ground_state": ["The learned potential PET-OMat, first guess at the structure, which DFT may not use (9 atoms): 10 s on 4 vCPUs (AMD EPYC).", "r²SCAN single point, 9 runs (9 atoms): from 5 s (108 k-points, spin-polarised) to 17 s (972 k-points) on 4 vCPUs (AMD EPYC), summing to 96 s.", "r²SCAN single point, 3 runs (18 atoms, spin-polarised, light settings): from 8 s (225 k-points) to 32 s (288 k-points) on 16 vCPUs, summing to 59 s.", "r²SCAN relaxation, 2 runs (9 atoms, 6 steps): 8 s (375 k-points) and 12 s (972 k-points) on 16 vCPUs (AMD EPYC).", "r²SCAN single point with band energies (9 atoms, 450 k-points, bands at 238 k-points): 9 s on 16 vCPUs (AMD EPYC).", "Together these used 31 vCPU-minutes."]}}